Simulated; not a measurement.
{"formula": "Mg2ZrRh2", "space_group": "Cmmm", "property": "electric field gradients and quadrupole couplings", "method": {"name": "r²SCAN", "program": "dft", "known_error": "In our tests on 74 crystals, 83 quadrupole couplings of various elements lay typically 10% from the measured ones, and within 25% four times in five, though small ones can be far off."}, "notes": ["The gradients are for atoms at rest. Vzz is the tensor's principal value of largest size. A coupling is the size of eQVzz/h, for the isotope's tabulated quadrupole moment Q (Stone, IAEA, INDC(NDS)-0833, 2021)."], "caution": "Some of these results are doubtful; see the notes after them.", "values": {"sites": {"Mg": {"Vzz_1e21_V_per_m2": -0.67, "asymmetry": 0.87, "Vzz_axis": "along a", "isotope": "25Mg", "quadrupole_coupling_size_MHz": 3.24, "highest_NQR_line_MHz": 0.877}, "Zr": {"Vzz_1e21_V_per_m2": -0.76, "asymmetry": 0.43, "isotope": "91Zr", "quadrupole_coupling_size_MHz": 3.25, "highest_NQR_line_MHz": 0.942}, "Rh": {"Vzz_1e21_V_per_m2": -2.99, "asymmetry": 0.42}}}, "structure": {"cell": {"a": 3.202, "b": 18.403, "c": 3.166}, "sites": [["Mg", "4i", 0, 0.1735, 0], ["Zr", "2a", 0, 0, 0], ["Rh", "4j", 0, 0.4134, 0.5]], "relaxed_in": "r²SCAN", "starting_structure": "a calculated one from the Alexandria database"}, "ground_state": {"method": "r²SCAN", "program": "dft", "energy_above_hull_meV_per_atom": 92, "magnetic_order": "none"}, "notes_on_the_results": {"notes": ["At Zr and Rh, a coarser mesh of k-points may change the gradient by up to a quarter, or by 0.04 × 10²¹ V/m² where it is small.", "Where the asymmetry is near 1, Vzz's sign and axis say little."]}, "run_times": {"this_property": ["r²SCAN single point with electric field gradients (5 atoms, 4,250 k-points): 12 s on 16 vCPUs (AMD EPYC).", "r²SCAN single point with electric field gradients (5 atoms, 2,080 k-points): 24 s on 4 vCPUs (Intel Xeon).", "Together these used 4.8 vCPU-minutes."]}}